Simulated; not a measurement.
{"material": "amorphous In₆₈Ga₂₀Zn₁₂ oxide", "family": "amorphous oxide semiconductors", "design": {"base": "In", "second": "Zn", "second_percent": 12, "third": "Ga", "third_percent": 20, "fourth": null, "fourth_percent": 0}, "nominal_atomic_percent": {"Ga": 8.2, "In": 27.87, "O": 59.02, "Zn": 4.92}, "method": "One cell of this glass, which learned potentials quenched from the melt and DFT then relaxed. One cell's values scatter about the glass's. Springs kept the hot anions from pairing. So fast a quench leaves more disorder than a real glass has, and the composition may really crystallise or unmix. VASP then calculated the cells in r²SCAN+rVV10 at one k-point, without spin. A cell counts as relaxed if no force is over 0.15 eV/Å. A learned potential proposes how the ions follow a strain or a field, and directions in which it slides are pinned. That can leave one cell's modulus a fifth too high. The moduli are Voigt's averages, an upper bound. Neighbours are counted within 1.32 times the cation's usual distance to its three nearest anions, and their means are over the cations. The mean bond length averages each kind of bond's median. The formation energy is from the elements' crystals and molecules, whose runs had their own cutoff and k-meshes, with no correction. The electrons' responses are plain r²SCAN's. ε∞ is from our DFT code, by perturbation theory on a 3×3×3 mesh, with the cells as VASP had relaxed them. The ions' part of κ is VASP's, with Born charges from a finite field at one k-point. The spectrum is VASP's, of independent electrons on a 3×3×3 mesh, with the empty bands raised by HSE06's shift. Tauc's line is fitted where α is 30,000 to 200,000 per cm, and no gap is given where it ends well below the cells' lowest transitions. The index is at 633 nm, from our DFT code's ε∞, with that spectrum's dispersion.", "check_against_measurements": {"summary": "Against measurements on dense films and bulk glasses of oxides and oxynitrides, this method's mean error, and its root-mean-square error in a change, were: density 1% low and 5% (45 cases); Young's modulus 18% low and 21% (29 cases); index 1% high and 3% (34 cases); dielectric constant κ 3% low and 37% (76 cases); Tauc gap 13% low and 23% (31 cases, and 1 with no value). Over amorphous materials of all sorts, they were 1% high and 2% for 50 bond lengths, and 1% high and 13% for 53 coordination numbers. No formation energy or thermal conductivity was compared. Those cases had ε∞ from VASP's finite field at one k-point, so the index and κ with our DFT code's ε∞ haven't been compared with measurements.", "properties": {"density": {"bar": "met", "least_change_taken_as_resolved": "12%"}, "Young's modulus": {"bar": "missed, with an error in a change of 21% (23% among films), against a bar of 11% and 64% for predicting no change", "least_change_taken_as_resolved": "26%"}, "refractive index": {"bar": "missed, with an error in a change of 4.1% among films, against a bar of 3.5% and 19% for predicting no change", "least_change_taken_as_resolved": "7%"}, "dielectric constant κ": {"bar": "missed, with an error in a change of 37% (45% among films), against a bar of 15% and 90% for predicting no change", "least_change_taken_as_resolved": "57%"}, "mean bond length": {"bar": "missed, with an error in a change of 2.7% among films, against a bar of 2% and 22% for predicting no change", "least_change_taken_as_resolved": "4%"}, "mean coordination number": {"bar": "missed, with an error in a change of 13% (15% among films), against a bar of 10% and 69% for predicting no change", "least_change_taken_as_resolved": "17%"}}}, "atoms_in_the_cell": {"Ga": 8, "In": 28, "O": 59, "Zn": 5}, "density_g_per_cm3": 6.497, "youngs_modulus_gpa": 108.787, "mean_coordination": 5.366, "mean_bond_length_angstrom": 2.105, "formation_energy_ev_per_atom": -1.804, "static_dielectric_constant": 15.611, "refractive_index": 2.152, "bulk_modulus_gpa": 92.767, "shear_modulus_gpa": 41.695, "electronic_dielectric_constant": 4.345, "hse06_gap_between_levels_at_gamma_ev": 2.064, "failures": [], "structure_from_the_learned_potential": {"cubic_cell_side_angstrom": 10.928, "positions_angstrom": {"Ga": [[9.77, 6.544, 6.73], [1.782, 2.977, 7.425], [9.745, 3.577, 7.897], [9.051, 7.259, 3.817], [10.612, 1.515, 10.263], [6.066, 6.639, 0.483], [10.638, 3.983, 1.297], [1.979, 10.423, 6.475]], "In": [[6.501, 8.379, 8.607], [5.592, 0.148, 0.053], [8.256, 1.369, 1.94], [5.068, 10.269, 6.347], [8.312, 9.226, 1.053], [10.346, 0.84, 6.662], [7.245, 4.315, 2.495], [2.749, 0.517, 9.286], [8.026, 0.342, 8.766], [6.888, 5.085, 7.275], [0.453, 7.602, 1.282], [7.421, 3.229, 10.421], [7.779, 9.431, 5.314], [9.788, 4.186, 4.593], [4.155, 4.91, 9.605], [1.032, 5.819, 9.34], [3.359, 8.072, 8.958], [10.685, 10.307, 3.591], [3.707, 5.732, 2.4], [0.212, 9.199, 9.269], [3.306, 8.766, 1.143], [5.087, 2.352, 7.986], [4.456, 2.909, 1.443], [9.01, 6.448, 9.966], [1.764, 0.925, 1.523], [7.461, 1.797, 5.418], [4.45, 4.152, 5.15], [1.61, 2.883, 4.163]], "O": [[0.978, 0.126, 10.41], [9.817, 10.347, 8.193], [10.659, 2.13, 8.57], [8.174, 2.769, 3.732], [1.665, 7.849, 10.342], [5.889, 0.623, 4.843], [10.833, 5.96, 5.322], [7.127, 9.725, 10.058], [0.423, 10.157, 5.581], [10.48, 7.053, 8.387], [3.209, 3.059, 8.734], [6.415, 2.265, 1.245], [6.027, 3.171, 6.278], [8.804, 1.32, 10.576], [2.299, 7.189, 2.107], [0.652, 1.262, 3.259], [8.925, 0.19, 4.973], [1.606, 9.783, 2.161], [1.632, 1.069, 7.426], [2.75, 4.936, 4.076], [2.873, 6.075, 8.502], [4.748, 8.442, 7.477], [0.608, 4.393, 7.884], [7.05, 10.044, 7.242], [5.806, 8.755, 4.965], [10.827, 5.627, 0.26], [3.662, 1.246, 0.263], [7.743, 6.796, 8.236], [0.63, 2.574, 0.531], [4.344, 0.446, 7.951], [8.51, 5.549, 3.564], [10.91, 2.755, 5.732], [8.83, 7.686, 5.639], [2.882, 2.981, 5.891], [2.838, 7.754, 5.033], [3.25, 2.013, 2.905], [8.886, 4.779, 6.622], [9.578, 10.731, 1.881], [10.549, 8.074, 3.133], [6.365, 1.531, 9.493], [9.962, 8.4, 10.844], [6.767, 10.554, 1.696], [3.274, 10.56, 5.22], [0.282, 4.186, 3.018], [5.936, 4.128, 8.895], [2.01, 9.482, 8.092], [7.867, 8.562, 3.172], [5.15, 6.961, 9.844], [5.215, 4.269, 3.139], [8.815, 4.391, 9.337], [3.993, 9.665, 10.337], [8.478, 1.968, 7.255], [4.24, 9.897, 2.671], [5.329, 5.755, 6.107], [3.493, 4.571, 0.633], [6.367, 4.835, 0.632], [7.777, 7.212, 0.527], [8.841, 3.496, 1.248], [5.035, 7.356, 1.841]], "Zn": [[5.926, 8.969, 2.984], [4.322, 0.636, 3.745], [4.573, 7.427, 5.738], [2.704, 9.194, 3.818], [1.611, 6.383, 4.779]]}}, "structure_relaxed_by_dft": {"cubic_cell_side_angstrom": 10.883, "positions_angstrom": {"Ga": [[9.65, 6.576, 6.747], [1.689, 2.915, 7.434], [9.718, 3.564, 7.835], [9.022, 7.233, 3.852], [10.6, 1.502, 10.207], [6.049, 6.611, 0.462], [10.611, 3.962, 1.309], [1.964, 10.23, 6.406]], "In": [[6.529, 8.35, 8.51], [5.557, 0.125, 0.046], [8.22, 1.372, 1.956], [5.023, 10.223, 6.294], [8.296, 9.187, 1.046], [10.337, 0.793, 6.614], [7.205, 4.303, 2.48], [2.735, 0.524, 9.225], [7.982, 0.343, 8.731], [6.848, 5.063, 7.249], [0.47, 7.567, 1.315], [7.394, 3.204, 10.37], [7.682, 9.453, 5.199], [9.735, 4.192, 4.592], [4.13, 4.864, 9.6], [1.051, 5.784, 9.3], [3.395, 8.014, 8.908], [10.636, 10.254, 3.564], [3.682, 5.721, 2.431], [0.228, 9.145, 9.241], [3.265, 8.714, 1.088], [5.024, 2.337, 7.943], [4.433, 2.911, 1.437], [9.002, 6.409, 9.948], [1.784, 0.911, 1.532], [7.458, 1.799, 5.422], [4.418, 4.124, 5.144], [1.622, 2.864, 4.193]], "O": [[0.992, 0.098, 10.361], [9.804, 10.35, 8.206], [10.782, 2.202, 8.54], [8.143, 2.78, 3.735], [1.744, 7.785, 10.375], [5.928, 0.58, 4.79], [10.686, 6.037, 5.262], [7.122, 9.659, 10.009], [0.376, 10.008, 5.549], [10.469, 7.065, 8.381], [3.14, 2.981, 8.755], [6.395, 2.268, 1.27], [6.001, 3.137, 6.25], [8.781, 1.347, 10.494], [2.287, 7.199, 2.249], [0.706, 1.224, 3.295], [8.91, 0.225, 4.927], [1.563, 9.726, 2.107], [1.627, 0.965, 7.334], [2.721, 4.951, 4.123], [2.891, 6.024, 8.455], [4.761, 8.404, 7.419], [0.591, 4.458, 7.783], [7.029, 10.044, 7.175], [5.719, 8.707, 4.888], [10.807, 5.598, 0.276], [3.646, 1.247, 0.274], [7.784, 6.763, 8.17], [0.648, 2.542, 0.56], [4.341, 0.418, 7.916], [8.452, 5.539, 3.538], [10.866, 2.751, 5.742], [8.704, 7.716, 5.648], [2.88, 2.956, 5.932], [2.725, 7.819, 5.144], [3.264, 2.039, 2.929], [8.822, 4.762, 6.572], [9.554, 10.714, 1.847], [10.495, 8.064, 3.129], [6.314, 1.519, 9.458], [9.949, 8.361, 10.818], [6.741, 10.512, 1.682], [3.253, 10.541, 5.152], [0.291, 4.155, 3.039], [5.891, 4.098, 8.847], [2.0, 9.352, 8.056], [7.836, 8.538, 3.143], [5.173, 6.922, 9.754], [5.186, 4.28, 3.14], [8.78, 4.37, 9.289], [3.989, 9.636, 10.257], [8.501, 1.973, 7.262], [4.191, 9.883, 2.588], [5.308, 5.736, 6.073], [3.428, 4.577, 0.659], [6.295, 4.793, 0.607], [7.769, 7.153, 0.553], [8.807, 3.493, 1.244], [4.989, 7.34, 1.789]], "Zn": [[5.876, 8.93, 2.92], [4.338, 0.63, 3.703], [4.502, 7.384, 5.694], [2.682, 9.136, 3.764], [1.546, 6.411, 4.756]]}}, "run_times": ["r²SCAN response to a field in our DFT code, 4 runs (100 atoms): 28 to 33 s each on one H100."]}